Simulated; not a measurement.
{"material": "amorphous SiO₂/largely crystalline HfO₂ with an oxide layer of 50% Pa and 50% Ta, at 3.6×10¹⁴ cations/cm²", "family": "thinner and thicker dipole layers between amorphous silica and largely crystalline hafnia", "design": {"dopant": "Ta", "codopant": "Pa", "share": 50, "cations": 4}, "added_cations_1e14_per_cm2": {"Pa": 1.81, "Ta": 1.81}, "method": "Learned potentials made this structure. NEP89 quenched the two films, and PET-MAD relaxed them, and then, with every mass set to 25 u, melted the middle of the stack at 5000 K, held it at 3200 K for 4.5 ps, cooled it to 1400 K in 9 ps and then to 100 K, and relaxed it. r²SCAN at 500 eV (PAW, Γ point, dipole correction) then relaxed it for up to 12 steps, towards 0.12 eV/Å. Atoms tagged 0 stayed where the potentials put them, and those tagged 2 moved as one body. The undoped stacks' and crystalline oxides' values were calculated beforehand in the DFT code, with the same PAW files. A threshold shift is the vacuum step of a blank, which is the same stack with a layer of HfO₂, less this stack's. The blank's layer has as many cations as this one. What HSE06 adds to the blank is taken from a blank with eight. No cell was tested for whether bonds still join the silica to the hafnia.", "check_against_measurements": "At this dose the method failed its check. With La, Al and Y, mean shifts from the blank were 0.165 V off, where predicting no shift gives 0.166, though the three came out in the measured order. From the stack with no layer, which wasn't the check's zero, they were 0.05 V off. The measured values were interpolated or scaled from other doses, and the other elements and quantities are unchecked at this one. No measured shift was compared for Pa. Measured with Ta alone, in other stacks: about +0.1 V from a cap of unknown dose (Sato et al., VLSI Symposium 2008).", "limits": "There is no silicon channel, gate metal or fixed charge, and the layer was put at the interface by hand. The potentials have no explicit long-range electrostatics. PET-MAD's energies favour large dipoles more than r²SCAN's do, so it probably exaggerates differences between layers. The slab's free faces can set its gap. The melt's height is fixed by an assumed volume for each oxide, which the added thickness mostly repeats.", "note": "This is one small glass. Its step scatters from glass to glass by 0.6 to 1.2 V, depending on the layer, so only the mean of many is a prediction. A state's shares are as the DFT code divides it among the atoms, and another division would give other shares.", "zero_of_the_shifts": "The blank only adds HfO₂ to HfO₂, which should shift nothing, yet its vacuum step lies 0.21 ± 0.05 V from that of the stack with no layer, for an unknown cause. So the zero of these shifts is unsure by about that much, and those from the blank were mostly more negative than the measured ones.", "threshold_shift_of_all_cells_V": {"mean": -0.216, "standard_error": 0.064, "cells": 125, "mean_from_the_stack_with_no_layer": -0.003}, "r2SCAN": {"vacuum_step_hafnia_less_silica_eV": -1.506, "slab_gap_eV": 2.978, "highest_filled_state_shares": {"O": 0.94, "Si": 0.01, "Hf": 0.04, "Ta": 0.0, "Pa": 0.0}, "lowest_empty_state_shares": {"O": 0.12, "Si": 0.0, "Hf": 0.01, "Ta": 0.02, "Pa": 0.84}, "threshold_shift_V": 0.317, "largest_force_left_eV_per_angstrom": 0.106, "dopants": {"Pa": {"effective_coordination_number": 5.07, "oxygen_bond_angstrom": 2.154, "share_of_its_oxygens_on_Si": 0.44, "share_of_its_oxygens_on_Hf": 0.44}, "Ta": {"effective_coordination_number": 4.68, "oxygen_bond_angstrom": 1.91, "share_of_its_oxygens_on_Si": 0.5, "share_of_its_oxygens_on_Hf": 0.5}}, "Si_O_Si_bridges": 42, "oxygens_on_one_Si": 12, "O_O_bonds": 0}, "structure_from_the_learned_potentials": {"cell_angstrom": [10.5, 10.5, 28.0], "elements": "O O Si O O O O O O O Si O O O Si Si O O Si Si O O Si Si O O Si O Si Si O Si Si Si Si Si O Si Si O Si O Si O O O O O Si O O O O O O Si O O O O O O O Si O O Si O O O O O O Hf Hf Hf O O O Hf O O O O O Hf O O O Hf Hf Hf O O O Hf O O O O O Hf O O O O O O O Hf O O O O Hf O Hf O O Hf Hf O O O Hf O O O O O Hf O Hf Hf Hf Hf O Hf O O O Hf O Hf O O O O O Ta Ta O Pa O O Pa O O", "tags": "10100010110100101111011010000011100011111111101011110000100000100001011122112221211122111112122221211212212122121111121221112222222111121112222111111111111111", "positions_angstrom": [[8.22, 8.602, 10.001], [10.096, 2.97, 6.058], [3.311, 0.613, 12.119], [10.276, 7.886, 8.181], [8.275, 9.634, 7.538], [0.673, 5.413, 7.3], [8.229, 4.13, 10.47], [6.567, 9.819, 5.393], [3.3, 5.97, 10.848], [7.736, 8.865, 12.505], [7.968, 6.648, 6.407], [3.91, 3.278, 15.254], [10.433, 0.871, 7.603], [6.603, 4.826, 8.399], [7.101, 5.711, 14.83], [10.237, 1.318, 6.048], [3.796, 1.606, 13.286], [8.407, 1.598, 9.772], [7.173, 1.462, 10.84], [1.871, 6.694, 11.124], [8.426, 7.992, 5.551], [3.717, 0.981, 10.61], [3.776, 1.679, 14.909], [3.906, 7.888, 7.957], [1.027, 6.341, 12.444], [9.047, 0.356, 5.424], [1.273, 0.52, 8.434], [5.052, 3.951, 6.578], [8.095, 9.594, 5.925], [8.754, 8.41, 8.49], [5.637, 4.965, 10.936], [4.08, 8.586, 11.0], [3.284, 2.274, 9.774], [2.573, 0.771, 5.894], [4.541, 2.48, 7.028], [5.128, 10.182, 6.058], [4.077, 9.702, 12.223], [0.418, 0.809, 11.131], [7.016, 8.954, 11.057], [5.653, 8.053, 11.13], [6.663, 4.179, 9.949], [2.654, 6.213, 15.428], [4.114, 4.744, 11.456], [3.313, 3.469, 10.846], [1.027, 6.386, 9.774], [2.347, 10.496, 7.329], [7.613, 1.742, 12.4], [4.578, 6.407, 7.808], [9.272, 2.978, 9.886], [0.017, 2.395, 10.806], [3.938, 4.829, 13.068], [6.19, 2.631, 10.283], [7.896, 7.128, 7.976], [5.435, 1.147, 6.74], [3.135, 2.264, 6.232], [9.962, 4.317, 7.02], [6.548, 10.48, 10.728], [4.354, 2.448, 8.635], [2.32, 7.533, 7.718], [6.473, 6.124, 6.05], [8.878, 5.3, 6.297], [1.109, 0.936, 5.213], [4.032, 8.668, 9.368], [0.96, 6.769, 8.194], [9.624, 3.639, 8.467], [4.681, 8.892, 6.943], [5.628, 5.337, 7.201], [1.9, 1.95, 9.0], [3.78, 10.468, 5.134], [8.253, 6.504, 14.035], [9.679, 0.112, 11.857], [0.782, 10.355, 9.819], [5.762, 5.498, 20.855], [7.017, 1.996, 22.437], [8.76, 3.651, 17.349], [5.642, 2.121, 18.753], [8.485, 5.5, 21.042], [5.763, 1.997, 20.854], [5.725, 0.247, 22.811], [0.648, 9.172, 18.667], [5.723, 7.253, 22.811], [1.926, 0.34, 18.496], [9.668, 4.13, 15.517], [9.694, 5.414, 17.761], [0.47, 3.749, 22.803], [9.601, 7.249, 21.33], [6.965, 3.716, 18.311], [7.731, 8.962, 17.331], [7.815, 2.235, 16.009], [0.945, 10.105, 15.349], [3.672, 0.132, 17.262], [7.019, 8.995, 22.437], [6.998, 0.604, 18.274], [3.237, 1.999, 21.051], [5.765, 8.994, 20.853], [9.6, 3.748, 21.329], [0.471, 0.248, 22.804], [4.564, 5.591, 16.978], [8.487, 8.998, 21.043], [4.481, 7.156, 19.13], [7.011, 4.197, 14.252], [4.349, 7.251, 21.341], [9.793, 3.566, 19.273], [8.166, 7.247, 22.86], [2.912, 3.749, 22.863], [4.795, 8.845, 17.231], [5.724, 3.751, 22.812], [1.74, 3.704, 18.394], [8.164, 3.749, 22.855], [1.762, 8.997, 22.436], [4.639, 3.873, 19.336], [0.47, 7.248, 22.804], [7.045, 7.047, 18.785], [10.1, 0.925, 14.46], [5.75, 5.442, 18.648], [4.14, 2.017, 17.597], [0.727, 2.0, 18.786], [0.513, 5.493, 20.847], [2.335, 1.07, 15.538], [1.763, 5.496, 22.435], [7.018, 5.499, 22.436], [9.883, 1.912, 17.314], [4.687, 0.089, 19.19], [4.756, 0.601, 15.569], [9.6, 0.249, 21.331], [3.235, 9.001, 21.051], [2.911, 0.249, 22.866], [3.236, 5.5, 21.049], [0.51, 1.996, 20.849], [8.166, 0.247, 22.858], [4.351, 0.249, 21.342], [9.928, 0.175, 19.266], [8.649, 7.17, 17.416], [8.412, 0.388, 16.822], [6.164, 9.016, 18.69], [4.351, 3.751, 21.339], [10.11, 7.072, 15.908], [3.413, 7.301, 17.263], [1.81, 7.081, 18.426], [0.512, 8.994, 20.849], [8.483, 1.998, 21.042], [1.764, 1.998, 22.435], [2.909, 7.249, 22.864], [0.809, 5.338, 18.832], [9.814, 7.6, 19.081], [7.451, 5.706, 16.454], [5.584, 6.292, 14.665], [2.508, 8.172, 11.298], [10.229, 9.738, 16.87], [4.09, 5.135, 14.95], [9.007, 9.857, 13.484], [1.675, 0.69, 12.169], [10.337, 5.946, 14.229], [0.023, 8.871, 14.0], [2.273, 9.016, 16.602], [8.652, 2.809, 14.041], [7.927, 10.204, 14.968], [9.798, 4.249, 13.03]]}, "structure_after_r2SCAN": {"cell_angstrom": [10.5, 10.5, 28.0], "elements": "O O Si O O O O O O O Si O O O Si Si O O Si Si O O Si Si O O Si O Si Si O Si Si Si Si Si O Si Si O Si O Si O O O O O Si O O O O O O Si O O O O O O O Si O O Si O O O O O O Hf Hf Hf O O O Hf O O O O O Hf O O O Hf Hf Hf O O O Hf O O O O O Hf O O O O O O O Hf O O O O Hf O Hf O O Hf Hf O O O Hf O O O O O Hf O Hf Hf Hf Hf O Hf O O O Hf O Hf O O O O O Ta Ta O Pa O O Pa O O", "tags": "10100010110100101111011010000011100011111111101011110000100000100001011122112221211122111112122221211212212122121111121221112222222111121112222111111111111111", "positions_angstrom": [[8.213, 8.596, 9.992], [10.096, 2.97, 6.058], [3.291, 0.6, 12.078], [10.276, 7.886, 8.181], [8.275, 9.634, 7.538], [0.673, 5.413, 7.3], [8.24, 4.09, 10.456], [6.567, 9.819, 5.393], [3.427, 6.081, 10.86], [7.745, 8.73, 12.467], [7.968, 6.648, 6.407], [3.988, 3.136, 15.237], [10.433, 0.871, 7.603], [6.603, 4.826, 8.399], [7.241, 5.571, 14.792], [10.237, 1.318, 6.048], [3.791, 1.589, 13.232], [8.398, 1.562, 9.729], [7.173, 1.432, 10.814], [1.93, 6.692, 11.095], [8.426, 7.992, 5.551], [3.667, 1.032, 10.59], [3.827, 1.551, 14.85], [3.906, 7.888, 7.957], [1.183, 6.227, 12.434], [9.047, 0.356, 5.424], [1.273, 0.52, 8.434], [5.052, 3.951, 6.578], [8.095, 9.594, 5.925], [8.754, 8.41, 8.49], [5.682, 4.948, 10.92], [4.063, 8.564, 10.974], [3.244, 2.316, 9.739], [2.573, 0.771, 5.894], [4.541, 2.48, 7.028], [5.128, 10.182, 6.058], [4.074, 9.7, 12.173], [0.396, 0.738, 11.131], [6.998, 8.916, 11.043], [5.631, 8.025, 11.109], [6.681, 4.149, 9.928], [2.778, 6.035, 15.366], [4.152, 4.76, 11.406], [3.266, 3.572, 10.739], [1.074, 6.35, 9.766], [2.347, 10.496, 7.329], [7.644, 1.728, 12.358], [4.578, 6.407, 7.808], [9.271, 2.934, 9.864], [-0.01, 2.326, 10.813], [3.998, 4.722, 13.016], [6.193, 2.606, 10.261], [7.896, 7.128, 7.976], [5.435, 1.147, 6.74], [3.135, 2.264, 6.232], [9.962, 4.317, 7.02], [6.543, 10.451, 10.744], [4.354, 2.448, 8.635], [2.32, 7.533, 7.718], [6.473, 6.124, 6.05], [8.878, 5.3, 6.297], [1.109, 0.936, 5.213], [4.025, 8.687, 9.352], [0.96, 6.769, 8.194], [9.624, 3.639, 8.467], [4.681, 8.892, 6.943], [5.628, 5.337, 7.201], [1.865, 1.972, 8.972], [3.78, 10.468, 5.134], [8.422, 6.404, 14.077], [9.67, 0.025, 11.868], [0.791, 10.328, 9.808], [5.995, 5.279, 20.751], [7.25, 1.777, 22.332], [8.968, 3.417, 17.268], [5.84, 1.913, 18.65], [8.718, 5.281, 20.938], [5.996, 1.778, 20.75], [5.958, 0.028, 22.707], [0.851, 8.958, 18.576], [5.956, 7.034, 22.707], [2.134, 0.109, 18.404], [9.818, 3.95, 15.431], [9.856, 5.186, 17.679], [0.703, 3.53, 22.699], [9.834, 7.029, 21.226], [7.168, 3.5, 18.202], [7.973, 8.763, 17.309], [8.023, 2.039, 15.886], [1.108, 9.852, 15.239], [3.872, -0.079, 17.151], [7.252, 8.776, 22.332], [7.197, 0.426, 18.133], [3.47, 1.78, 20.947], [5.998, 8.774, 20.749], [9.832, 3.529, 21.224], [0.704, 0.029, 22.7], [4.735, 5.409, 16.889], [8.72, 8.778, 20.939], [4.702, 6.967, 19.027], [7.195, 4.057, 14.208], [4.582, 7.032, 21.237], [10.011, 3.342, 19.173], [8.399, 7.027, 22.756], [3.144, 3.529, 22.759], [5.01, 8.649, 17.12], [5.956, 3.532, 22.708], [1.926, 3.514, 18.286], [8.397, 3.529, 22.751], [1.995, 8.778, 22.332], [4.855, 3.672, 19.225], [0.702, 7.029, 22.7], [7.25, 6.841, 18.737], [10.161, 0.633, 14.453], [5.961, 5.231, 18.532], [4.329, 1.799, 17.503], [0.953, 1.789, 18.677], [0.746, 5.273, 20.743], [2.406, 0.906, 15.476], [1.996, 5.277, 22.331], [7.251, 5.279, 22.332], [10.087, 1.696, 17.226], [4.903, -0.123, 19.087], [4.83, 0.434, 15.406], [9.833, 0.03, 21.226], [3.468, 8.782, 20.947], [3.143, 0.03, 22.762], [3.468, 5.281, 20.945], [0.742, 1.777, 20.745], [8.399, 0.028, 22.754], [4.584, 0.03, 21.238], [10.141, -0.041, 19.166], [8.829, 6.949, 17.37], [8.626, 0.176, 16.714], [6.361, 8.804, 18.6], [4.584, 3.532, 21.235], [10.332, 6.896, 15.9], [3.61, 7.12, 17.176], [2.022, 6.882, 18.345], [0.745, 8.774, 20.745], [8.716, 1.778, 20.938], [1.997, 1.779, 22.331], [3.142, 7.029, 22.76], [0.989, 5.144, 18.725], [10.041, 7.348, 19.004], [7.562, 5.54, 16.421], [5.728, 6.133, 14.585], [2.46, 8.21, 11.261], [10.443, 9.531, 16.783], [4.227, 4.975, 14.894], [9.094, 9.594, 13.458], [1.656, 0.635, 12.169], [10.509, 5.815, 14.201], [0.13, 8.593, 13.904], [2.48, 8.81, 16.471], [8.793, 2.665, 13.95], [8.016, 9.912, 14.934], [9.871, 4.19, 12.993]]}, "run_times": ["melt and quench of 2 cells with the learned potential PET-MAD, 64 runs (158 atoms): 1,996 to 6,061 s each on 4 vCPUs (AMD EPYC, Intel Xeon).", "r²SCAN relaxation, 128 runs (158 atoms): 222 to 3,724 s each on 16 vCPUs (AMD EPYC, Intel Xeon).", "HSE06 single point, 4 runs (158 atoms): 370 to 707 s each on 16 vCPUs (AMD EPYC, Intel Xeon)."]}